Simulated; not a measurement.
{"step": "CH3CH2OH* + I* → CH3CH2O* + HI*", "face": "Cu(111)", "about": "Part of a network of reactions for the thermal atomic layer deposition of Cu on itself. The slab was cut from the crystal at rev-vdW-DF2's lattice (a = 3.608 Å), and is 6.2 Å thick, with its lowest 50% of atoms held. In rev-vdW-DF2's tests of this slab with Cl, CO and an adatom, a finer k-mesh than the energies' moved an energy of adsorption by up to 0.02 eV (1.4%), a wider cell (where the site was the same) by 0.03 eV (2.2%), and more held layers by 0.04 eV (3.0%), where the percentages are of those energies' mean size.", "method": "Plane-wave PAW DFT in our DFT code. rev-vdW-DF2 made the structures and vibrations, from starts that learned potentials proposed, and r²SCAN+rVV10, optB88-vdW and RPBE are single points on those structures. optB88-vdW is close kin to rev-vdW-DF2, so their agreement shows little, and RPBE has no dispersion, so it binds large fragments too weakly. A star marks what is adsorbed. Each fragment is alone in its cell on a clean face, where a film that grows is crowded and rough. Energies are electronic, with no zero-point energy unless they say so. The slab is Cu64, with its lowest 32 atoms held, in a cell of 0.90 nm² by 25 Å, with a dipole correction. Its k-mesh is 2×2 shifted for structures and 4×4 shifted for energies, which are extrapolated from a Gaussian smearing of 0.2 eV. Each energy had a search for lower electronic states. rev-vdW-DF2's also tested for a magnet, and the other methods have spin only where it found one. Wavenumbers are with the slab held still, so by the reduced mass the stretch of a bond to one of its atoms is too low, by up to about half where that atom is much the lighter. Reactants and products are each at their lowest found, and apart, from runs that aren't among those timed here. Atoms count as bonded within 1.22 times the sum of their covalent radii plus 0.1 Å, and hollows of different stacking aren't told apart.", "search": "The learned potential PET-MAD began 18 scans and 40 guesses with the bonds half made, and refined the lowest, which it also tried at 24 other places. Another learned potential climbed from 32 copies of the lowest tops. DFT tried 2 of the lowest paths, and a lower one may exist. Moves between sites and conformers are taken to be faster than the step. One calculator jumped between all these structures, which is the likely cause of any warning on its trajectory's energy.", "known_errors": ["Against 15 barriers of small molecules on Ru, Rh, Ir and NiAl, derived from measurements (three are those of functionals that match molecular beams, one of them RPBE), the mean absolute error was 0.41 eV (46% of the mean size) in rev-vdW-DF2, 0.50 (55%) in r²SCAN+rVV10, 0.35 (39%) in optB88-vdW and 0.16 (18%) in RPBE. On average rev-vdW-DF2 put the 7 from the gas 0.56 eV (77%) too low, the 5 splittings on the surface 0.29 eV (31%) too low and the 3 recombinations 0.28 eV (22%) too high. In rev-vdW-DF2, 29 differences between them of over 0.2 eV (0.87 on average) were 58% off, and 86% had the right sign. So rev-vdW-DF2 missed our pass mark (0.2 eV and 25%, with differences under 50% off and 85% right in sign). RPBE met it. Trends between faces are barely tested. No measured case had a halogen, a precursor or a large ligand, or was on Mo or a silicide.", "A random 162 steps were searched again on PET-MAD alone, about three times as hard and from another seed. In rev-vdW-DF2 its top was over 0.1 eV lower (about 14% of a typical barrier) in 24, and that much higher in 11. Only 10 of the lower ones were converged saddles that lead to the products, and those were at most 0.5 eV lower.", "As a test of the program alone, VASP made r²SCAN+rVV10 single points on the same structures for 1099 steps of smaller fragments without spin. Its barriers differed from our DFT code's by a mean 0.004 eV (0.6% of their mean size), and by at most 0.03."], "outcome": "On the lowest proposed path DFT couldn't converge this step's saddle, so the barrier is only an estimate, which may be too high or too low. The top is no stationary point: DFT relaxed it with its reacting coordinates held where PET-MAD's path was highest, and with springs on any other bond within the adsorbate that was about to part. ", "reaction_energy_eV": {"rev-vdW-DF2": 1.5, "r²SCAN+rVV10": 1.58, "optB88-vdW": 1.46, "RPBE": 1.63, "range": "0.17 eV, 11% of their mean size (0.12 eV without RPBE)", "signs": "agree"}, "in_rev-vdW-DF2": {"apart": {"CH3CH2OH*": "no bond to the slab", "I*": "I to 3 Cu", "CH3CH2O*": "O to 3 Cu", "HI*": "I to 1 Cu"}, "at_the_top": {"bonds_to_the_slab_Å": {"O8–Cu(s)": [2.04, 2.08, 2.12], "I10–Cu(s)": [2.96]}, "own_bonds_Å": {"C1–C5": 1.52, "C5–O8": 1.44, "H9–I10": 1.65}, "bader_charge_e": -0.51, "bader_charges_e": {"C1": 0.02, "C5": 0.48, "O8": -1.08, "I10": 0.07}, "work_function_eV": {"clean": 5.02, "with_it": 4.21}, "d_band_centre_of_the_bonded_atoms_when_clean_eV": -2.44, "largest_move_of_a_slab_atom_Å": 0.09, "wavenumbers_cm-1": "105i 26i 8 35 51 75 124 173 202 219 245 308 464 786 853 999 1068 1124 1246 1328 1355 1425 1431 1457 1989 2892 2922 2924 2992 3005", "structure_Å": "C1 0.00 0.00 3.38; H2 -0.92 0.60 3.28; H3 0.26 -0.06 4.45; H4 0.81 0.53 2.85; C5 -0.19 -1.39 2.80; H6 -0.95 -1.96 3.37; H7 0.75 -1.97 2.84; O8 -0.62 -1.32 1.43; H9 -2.57 -0.87 2.31; I10 -4.09 -0.96 2.93; Cu(s) -1.96 -0.49 0.02; Cu(s) -0.64 -2.83 0.06; Cu(s) 0.68 -0.52 0.03; Cu(s) -4.49 -0.55 0.03"}}, "run_times": ["a search for a fragment's poses with the learned potential PET-MAD (73 atoms): 592 s on 16 vCPUs (AMD EPYC).", "a search for a step's saddles with the learned potential PET-MAD (74 atoms): 1,811 s on 16 vCPUs (AMD EPYC).", "rev-vdW-DF2 search for a saddle and its ends in our DFT code, with the learned potential PET-MAD choosing the steps, 2 runs (74 atoms): 637 to 13,128 s each on 16 vCPUs (Intel Xeon).", "rev-vdW-DF2 relaxation of a slab in our DFT code (64 atoms): 33 s on 16 vCPUs (AMD EPYC).", "rev-vdW-DF2 single point on a slab in our DFT code, with a search for lower electronic states, 3 runs (64 to 74 atoms): 22 to 1,832 s each on 16 vCPUs (AMD EPYC, Intel Xeon).", "r²SCAN+rVV10 single point on a slab in our DFT code, with a search for lower electronic states, 2 runs (64 to 74 atoms): 210 to 479 s each on 16 vCPUs (AMD EPYC, Intel Xeon).", "optB88-vdW single point on a slab in our DFT code, with a search for lower electronic states, 2 runs (64 to 74 atoms): 73 to 97 s each on 16 vCPUs (Intel Xeon).", "RPBE single point on a slab in our DFT code, with a search for lower electronic states, 2 runs (64 to 74 atoms): 50 to 108 s each on 16 vCPUs (AMD EPYC, Intel Xeon).", "searches for saddles and their ends with a learned potential, and not DFT (74 atoms): 15 s on one shared H100.", "rev-vdW-DF2 force constants of an adsorbate by finite differences in our DFT code, 2 runs (74 atoms): 867 to 870 s each on 16 vCPUs (Intel Xeon)."]}